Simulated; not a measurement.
{"material": "amorphous W₆₀Zr₂₆Ta₁₄", "family": "amorphous metals", "design": {"base": "W", "second": "Zr", "second_percent": 26, "third": "Ta", "third_percent": 14, "fourth": null, "fourth_percent": 0}, "nominal_atomic_percent": {"Ta": 14.0, "W": 60.0, "Zr": 26.0}, "method": "One cell of this glass, which learned potentials quenched from the melt and DFT then relaxed. One cell's values scatter about the glass's. So fast a quench leaves more disorder than a real glass has, and the composition may really crystallise or unmix. VASP then calculated the cells in r²SCAN at one k-point, without spin. A cell counts as relaxed if no force is over 0.15 eV/Å. For the moduli, our DFT code relaxed the atoms of this cell further, to a tolerance of 0.01 eV/Å, in r²SCAN at one k-point, at VASP's volume and with spin treated as in VASP. No atom moved by more than 0.03 Å. Our DFT code then relaxed the atoms again under each of six strains, at ±1%. A cell gives no moduli if an atom then moves by over 0.15 Å. One k-point is coarse for a metal, so a finer mesh could move the moduli either way. The moduli are Voigt's averages, an upper bound. Neighbours are counted within the mean of their solid-angle shells, and their means are over the atoms. The mean bond length averages each kind of bond's median. The formation energy is from the elements' crystals and molecules, whose runs had their own cutoff and k-meshes, with no correction.", "check_against_measurements": {"summary": "Against measurements on amorphous metals, this method's mean error, and its root-mean-square error in a change, were: density 3% high and 9% (31 cases); Young's modulus 9% low and 17% (58 cases, and 2 with no value). Over amorphous materials of all sorts, they were 1% high and 2% for 50 bond lengths, and 1% high and 13% for 53 coordination numbers. No formation energy or thermal conductivity was compared. Magnetisations were compared almost only for alloys rich in Fe, Co and Ni. The spins start parallel, so a dilute alloy can keep a moment here and really be no ferromagnet, as Co₄₅Y₅₅ did, with 0.12 T. Moduli for which DFT relaxed the atoms under strain, as here, weren't compared with measurements. In those that were, a learned potential proposed how the atoms shift, which relaxes them less fully, and so gives stiffer values. So this record's method is probably further below measured moduli, on average, than that comparison shows.", "properties": {"density": {"bar": "missed, with an error in a change of 9%, against a bar of 5.5% and 80% for predicting no change", "least_change_taken_as_resolved": "10%"}, "Young's modulus": {"bar": "unchecked", "least_change_taken_as_resolved": "22%"}}}, "atoms_in_the_cell": {"Ta": 14, "W": 60, "Zr": 26}, "density_g_per_cm3": 14.309, "youngs_modulus_gpa": 115.095, "mean_coordination": 12.72, "mean_bond_length_angstrom": 2.989, "formation_energy_ev_per_atom": 0.268, "bulk_modulus_gpa": 186.685, "shear_modulus_gpa": 41.186, "failures": [], "structure_from_the_learned_potential": {"cubic_cell_side_angstrom": 12.267, "positions_angstrom": {"Ta": [[9.07, 10.24, 4.152], [0.235, 6.105, 10.095], [0.01, 3.128, 11.113], [9.422, 1.38, 2.698], [4.73, 4.816, 4.149], [5.437, 8.147, 10.259], [5.325, 2.336, 6.138], [6.796, 2.818, 3.374], [7.667, 6.378, 11.769], [3.556, 0.515, 0.753], [10.208, 4.814, 6.1], [0.177, 9.183, 11.072], [9.775, 2.335, 9.76], [4.137, 7.722, 3.191]], "W": [[3.976, 10.334, 1.94], [9.4, 10.13, 7.149], [0.042, 1.097, 1.053], [0.073, 1.355, 8.636], [2.015, 0.469, 2.974], [5.627, 7.826, 7.601], [5.851, 4.554, 1.204], [6.441, 5.707, 9.18], [9.832, 10.126, 9.914], [8.385, 3.858, 1.198], [1.619, 3.789, 8.792], [9.435, 4.214, 3.544], [10.154, 4.692, 11.508], [4.897, 5.548, 11.182], [11.693, 10.802, 8.03], [1.184, 10.999, 0.889], [1.704, 9.657, 6.468], [6.586, 9.187, 3.464], [3.707, 9.474, 8.246], [2.672, 7.452, 11.053], [0.675, 0.094, 5.83], [7.221, 6.025, 2.716], [9.323, 0.194, 8.256], [1.722, 3.075, 1.129], [9.216, 5.602, 9.33], [6.127, 7.084, 4.989], [6.794, 1.208, 8.563], [11.262, 3.67, 1.546], [3.324, 12.058, 5.906], [2.187, 8.474, 1.111], [11.583, 5.829, 3.768], [5.244, 0.779, 10.753], [11.273, 4.23, 8.523], [11.442, 0.019, 10.658], [8.1, 8.093, 9.133], [7.803, 9.353, 11.421], [1.324, 7.338, 3.593], [7.49, 8.98, 6.152], [3.056, 4.234, 6.516], [2.76, 2.201, 4.739], [10.632, 2.083, 6.881], [5.416, 5.114, 6.856], [4.578, 3.233, 9.046], [10.168, 7.651, 11.428], [7.422, 4.652, 5.177], [2.369, 4.581, 11.079], [7.993, 6.407, 7.057], [4.29, 3.022, 11.994], [1.357, 8.499, 8.696], [4.427, 0.076, 8.363], [0.666, 3.202, 6.376], [9.933, 6.135, 1.566], [9.771, 1.837, 0.081], [8.642, 2.187, 5.242], [0.384, 6.018, 0.657], [1.865, 11.488, 8.522], [10.298, 12.179, 5.507], [5.718, 10.879, 0.001], [2.637, 1.696, 7.51], [4.044, 2.736, 2.472]], "Zr": [[4.789, 9.784, 5.458], [3.386, 6.193, 8.741], [3.225, 7.154, 5.845], [11.611, 11.47, 3.169], [10.862, 7.807, 8.298], [8.159, 0.052, 10.969], [3.23, 5.588, 1.29], [2.007, 9.998, 3.8], [9.213, 7.186, 4.42], [2.26, 1.341, 10.554], [0.652, 6.108, 6.757], [1.751, 4.673, 3.77], [7.136, 12.004, 5.87], [6.534, 1.557, 0.902], [6.659, 10.547, 8.811], [3.266, 10.376, 11.029], [5.373, 7.981, 0.729], [4.995, 0.164, 3.498], [7.882, 3.484, 7.731], [11.87, 2.278, 3.984], [10.392, 10.902, 0.427], [11.564, 9.096, 5.35], [11.629, 8.5, 2.027], [7.599, 11.367, 1.933], [7.169, 3.415, 10.843], [8.528, 8.51, 1.644]]}}, "structure_relaxed_by_dft": {"cubic_cell_side_angstrom": 12.274, "positions_angstrom": {"Ta": [[9.087, 10.279, 4.174], [0.222, 6.099, 10.127], [0.001, 3.071, 11.087], [9.351, 1.343, 2.738], [4.707, 4.865, 4.142], [5.44, 8.166, 10.33], [5.356, 2.372, 6.16], [6.76, 2.833, 3.393], [7.67, 6.386, 11.804], [3.519, 0.508, 0.751], [10.245, 4.813, 6.071], [0.163, 9.169, 11.094], [9.8, 2.32, 9.769], [4.095, 7.786, 3.222]], "W": [[3.974, 10.346, 1.946], [9.458, 10.091, 7.114], [0.055, 1.036, 1.068], [0.038, 1.323, 8.586], [2.011, 0.467, 2.974], [5.652, 7.833, 7.64], [5.864, 4.537, 1.198], [6.436, 5.724, 9.199], [9.846, 10.131, 9.887], [8.375, 3.813, 1.194], [1.597, 3.784, 8.796], [9.44, 4.148, 3.58], [10.193, 4.655, 11.584], [4.91, 5.58, 11.231], [11.738, 10.756, 8.052], [1.164, 10.95, 0.852], [1.641, 9.954, 6.51], [6.586, 9.271, 3.536], [3.711, 9.373, 8.35], [2.663, 7.466, 11.08], [0.719, 0.092, 5.737], [7.241, 5.997, 2.726], [9.341, 0.17, 8.249], [1.72, 3.041, 1.081], [9.2, 5.563, 9.449], [6.133, 7.133, 4.981], [6.8, 1.228, 8.521], [11.258, 3.633, 1.545], [3.45, 12.211, 5.794], [2.188, 8.485, 1.11], [11.576, 5.761, 3.698], [5.199, 0.791, 10.711], [11.25, 4.234, 8.501], [11.433, 0.008, 10.645], [8.101, 8.086, 9.19], [7.828, 9.344, 11.486], [1.367, 7.271, 3.519], [7.432, 9.059, 6.175], [3.035, 4.283, 6.524], [2.804, 2.222, 4.73], [10.582, 2.11, 6.856], [5.44, 5.152, 6.833], [4.609, 3.262, 9.019], [10.161, 7.648, 11.437], [7.431, 4.719, 5.173], [2.355, 4.602, 11.097], [8.039, 6.484, 7.046], [4.287, 3.052, 11.966], [1.354, 8.472, 8.679], [4.451, 0.081, 8.298], [0.624, 3.218, 6.372], [9.928, 6.113, 1.582], [9.819, 1.798, 0.119], [8.559, 2.157, 5.273], [0.435, 5.997, 0.642], [1.95, 11.524, 8.486], [10.331, 12.188, 5.529], [5.724, 10.933, 12.242], [2.632, 1.73, 7.487], [4.008, 2.75, 2.428]], "Zr": [[4.711, 9.837, 5.559], [3.373, 6.2, 8.761], [3.21, 7.205, 5.905], [11.574, 11.484, 3.118], [10.855, 7.777, 8.31], [8.148, 0.077, 10.95], [3.268, 5.626, 1.324], [1.936, 9.958, 3.741], [9.286, 7.219, 4.446], [2.241, 1.312, 10.552], [0.658, 6.115, 6.794], [1.749, 4.62, 3.728], [7.035, 11.993, 5.944], [6.489, 1.534, 0.876], [6.608, 10.577, 8.904], [3.296, 10.357, 11.052], [5.436, 8.02, 0.812], [5.149, 0.158, 3.454], [7.9, 3.562, 7.756], [11.947, 2.223, 3.924], [10.357, 10.846, 0.407], [11.641, 8.985, 5.36], [11.646, 8.491, 2.002], [7.634, 11.335, 1.889], [7.193, 3.421, 10.825], [8.563, 8.486, 1.697]]}}, "run_times": ["tight r²SCAN relaxation in our DFT code, 6 runs (100 atoms): 29 to 51 s each on 16 vCPUs (AMD EPYC, Intel Xeon).", "r²SCAN relaxations in our DFT code at a strain of each sign, 19 runs (100 atoms): 55 to 170 s each on 16 vCPUs (AMD EPYC, Intel Xeon)."]}